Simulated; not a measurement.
{"formula": "FeIr3", "space_group": "Pmmm", "property": "plasma frequency and Fermi velocity", "method": {"name": "r²SCAN", "program": "The DFT code and BoltzTraP2 26.3.1", "known_error": "In our tests on 28 metals, its plasma frequencies missed the measured ones by 13% in the median and were mostly too high, most of all in the magnets Fe and FeSn, at 1.7 and 2.6 times the measured."}, "notes": ["BoltzTraP2 interpolated the bands from 2145 irreducible k-points. The sums over the Fermi surface are at 300 K, without spin–orbit coupling. The plasma frequency is Drude's, unscreened. All electrons are taken to have one mean free path λ, which isn't calculated. Correlations that make electrons heavier are left out.", "These are the figures of the magnetic order that is given, and can change much with that order.", "The remaining notes are on the crystal's structure and ground state.", "r²SCAN puts the magnetic metals Cr, Fe and Co too low in energy beside many of their compounds, so one that has been made can seem unstable, most of all where that element is among its competing phases.", "r²SCAN can give a metal moments that are too large, or that the real one lacks, and can choose the wrong order."], "caution": "The crystal's structure or ground state is in some doubt; see the notes after the results.", "structure": {"cell": {"a": 2.719, "b": 3.764, "c": 5.378}, "sites": [["Fe", "1a", 0, 0, 0], ["Ir", "1c", 0, 0, 0.5], ["Ir", "2t", 0.5, 0.5, 0.2455]], "relaxed_in": "r²SCAN", "starting_structure": "a calculated one from the Alexandria database"}, "values": {"plasma_frequency_eV": 5.22, "rms_fermi_velocity_1e5_m_per_s": 4.02, "resistivity_times_mean_free_path_1e-16_ohm_m2": 8.54, "lowest_plasma_frequency_eV": 3.49, "highest_plasma_frequency_eV": 7.1, "resistivity_times_mean_free_path_along_best_axis_1e-16_ohm_m2": 5.37, "resistivity_times_mean_free_path_along_worst_axis_1e-16_ohm_m2": 13.7}, "ground_state": {"method": "r²SCAN", "program": "dft", "energy_above_hull_meV_per_atom": 51, "magnetic_order": "antiferromagnetic"}, "notes_on_the_results": {"notes": ["The plasma frequency is 7.10 eV along a, 4.39 along b and 3.49 along c, with a root mean square of 5.22. On their own k-mesh, these sums have 0.89 states per eV and atom at the Fermi level.", "The resistivity times λ is 5.37 × 10⁻¹⁶ Ω m² along a, 10.9 along b and 13.7 along c, with a harmonic mean of 8.54.", "The remaining notes are on the crystal's structure and ground state.", "Another structure of this formula, one from the Materials Project in space group I4/mmm, lies 35 meV per atom below the crystal.", "Another structure of this formula, one from the Materials Project in space group Pm-3m, lies 20 meV per atom below the crystal."]}, "run_times": {"this_property": ["r²SCAN single point with band energies, 11 runs (8 atoms, 792 k-points, spin-polarised): from 15 s (bands at 130 k-points) to 30 s (bands at 320 k-points) on 16 vCPUs (AMD EPYC), summing to 4.2 min.", "BoltzTraP2, band interpolation and Boltzmann transport, 4 runs (8 atoms, 26 bands): from 10 s (130 irreducible k-points) to 36 s (2,145 irreducible k-points) on 4 vCPUs (AMD EPYC), summing to 73 s.", "Together these used 72 vCPU-minutes."]}}